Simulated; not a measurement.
{"formula": "SrLaRu2O6", "space_group": "Pmn2_1", "property": "Bader charges", "method": {"name": "r²SCAN, with Bader's analysis of the density", "program": "our DFT code", "known_error": "In our tests on over 100 crystals, our DFT code's and VASP's mean charges of an element differed by 0.01 e in the median, and by about 0.3 e at most, in perchlorates, where our DFT code's match a calculation with all the electrons."}, "notes": ["A Bader charge is not an oxidation state: in a salt it's usually smaller, and in an alloy it also counts how the atoms share the space.", "Our own script averages the atoms' charges, and gives any maximum of the density on a bond between two like atoms of a non-metal or metalloid to those atoms.", "Electrons between the atoms, as in an electride, count as an atom's unless the density has a maximum there.", "The remaining notes are on the crystal's structure and ground state.", "Without a U, r²SCAN can turn an insulating oxide or halide with moments into a metal.", "r²SCAN can give a metal moments that are too large, or that the real one lacks, and can choose the wrong order."], "caution": "The crystal's structure or ground state is in some doubt; see the notes after the results.", "values": {"mean_charges_e": {"Sr": 1.62, "La": 2.15, "Ru": 1.66, "O": -1.18}, "mean_basin_volumes_Å3": {"Sr": 15.1, "La": 17.4, "Ru": 11.0, "O": 11.4}}, "structure": {"cell": {"a": 7.869, "b": 5.615, "c": 5.569}, "sites": [["Sr", "2a", 0, 0.2103, 0], ["La", "2a", 0, 0.7078, 0.4828], ["Ru", "4b", 0.2494, 0.2493, 0.4931], ["O", "2a", 0, 0.2633, 0.5635], ["O", "2a", 0, 0.7579, 0.9091], ["O", "4b", 0.2098, 0.9571, 0.287], ["O", "4b", 0.2119, 0.4638, 0.2056]], "relaxed_in": "r²SCAN", "starting_structure": "a calculated one from the Materials Project"}, "ground_state": {"method": "r²SCAN", "program": "our DFT code", "energy_above_hull_meV_per_atom": 16, "magnetic_order": "ferromagnetic"}, "notes_on_the_results": {"notes": ["The remaining notes are on the crystal's structure and ground state.", "The ground state leaves out spin–orbit coupling, which is strong on Ru, and can change or remove the moments, and with them the order and any gap."]}, "run_times": {"this_property": ["Our DFT code, r²SCAN single point with Bader charges (20 atoms, 500 k-points, spin-polarised): 1.9 min on 16 vCPUs (AMD EPYC)."]}}